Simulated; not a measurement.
{"formula": "Rb2Ac2HfSe6", "space_group": "C2/m", "property": "orbital make-up of the electronic states", "method": {"name": "r²SCAN+rVV10, with Löwdin's projections of the states", "program": "our DFT code", "known_error": "In our tests on 61 crystals, our DFT code and VASP agreed within 0.05 eV on a centre and 1 point on a share nine times in ten, but another choice of orbitals often changes a share by 10 to 60% of itself, and typically moves a centre by 0.1 eV, or by 0.3 for an early metal's d and 0.7 for a metal's p."}, "notes": ["Our DFT code projects the states on free atoms' orbitals, made orthogonal by Löwdin's method, and our own script averages over energy, so counts and shares are approximate.", "A shell's centre is the mean energy of the middle 80% of its filled states, over all its element's atoms, and its marks are the means around their 10% and 90% points. Its count includes its share of the bonds, so a formally empty shell has one too.", "Energies are from the valence-band top, and states are counted down to −12 eV, or −17 for Rb 4p, Ac 6d, Hf 5d and Se 4p. A shell may have gaps between its marks, so its centre is a mean and needn't be a level. Weight in a distant band can pull a mark far out, and the centre too.", "The shares of the highest filled and the lowest empty state are means over any states that are degenerate with them. Those within 0.3 eV can differ, since a flatter band nearby can outweigh that state.", "The rest of the states lies in shells that aren't named, such as most elements' outer s, or in no orbital, as between the atoms. Most metals' empty p shells aren't projected on, so their neighbours' counts and shares take in part of that weight.", "The d shell of Ac is wide enough to take in part of the neighbours' states, so its weight in the filled states can be too high.", "The f shell of Ac is empty in the free atom, so its count is mixed in from other states, and its weight in the filled states depends much on the projection.", "These states are calculated without spin–orbit coupling, which would split Hf 5d, Rb 4p and Se 4p.", "The remaining notes are on the crystal's structure and ground state.", "The gap in r²SCAN+rVV10 is typically 20 to 30% too narrow, by our tests.", "With spin–orbit coupling a gap in r²SCAN+rVV10 is usually too narrow, so it needn't be nearer the real one than the gap without."], "values": {"filled_shells": {"Rb 4p": {"electrons_per_atom": 6.0, "centre_eV": -10.3, "lower_mark_eV": -10.7, "upper_mark_eV": -10.2}, "Ac 6d": {"electrons_per_atom": 1.8, "centre_eV": null, "lower_mark_eV": null, "upper_mark_eV": -0.7}, "Ac 5f": {"electrons_per_atom": 0.5, "centre_eV": -2.21, "lower_mark_eV": -11.0, "upper_mark_eV": -0.2}, "Hf 5d": {"electrons_per_atom": 2.5, "centre_eV": null, "lower_mark_eV": null, "upper_mark_eV": -1.4}, "Se 4p": {"electrons_per_atom": 4.7, "centre_eV": -1.3, "lower_mark_eV": -2.6, "upper_mark_eV": -0.2}}, "shares_within_0.3_eV_of_the_valence_band_top_percent": {"Se 4p": 89, "Ac 5f": 4, "Ac 6d": 3, "the rest": 4}, "shares_within_0.3_eV_of_the_conduction_band_bottom_percent": {"Ac 6d": 38, "Hf 5d": 37, "Se 4p": 11, "Ac 5f": 2, "the rest": 12}, "shares_of_the_highest_filled_state_percent": {"Se 4p": 90, "Ac 5f": 7, "Ac 6d": 1, "the rest": 2}, "shares_of_the_lowest_empty_state_percent": {"Ac 6d": 39, "Hf 5d": 35, "Se 4p": 11, "Ac 5f": 1, "the rest": 14}}, "structure": {"cell": {"a": 7.59, "b": 12.866, "c": 8.384, "beta": 108.08}, "sites": [["Rb", "4g", 0, 0.1743, 0], ["Ac", "4h", 0, 0.3342, 0.5], ["Hf", "2c", 0, 0, 0.5], ["Se", "4i", 0.2221, 0, 0.3028], ["Se", "8j", 0.2173, 0.1483, 0.6985]], "relaxed_in": "r²SCAN+rVV10", "starting_structure": "a calculated one from the Alexandria database"}, "ground_state": {"method": "r²SCAN+rVV10", "program": "our DFT code", "energy_above_hull_meV_per_atom": 65, "magnetic_order": "none"}, "notes_on_the_results": {"notes": ["Part of Ac 6d lies far down, among the s bands, which pull its lower mark down to −11.5 eV, and can pull its centre too, which comes out at −3.05 eV, so neither is given as a value.", "Part of Hf 5d lies far down, among the s bands, which pull its lower mark down to −9.0 eV, and can pull its centre too, which comes out at −2.41 eV, so neither is given as a value.", "The highest energy at which Rb 4p holds most of the states is −10.04 eV, and the next band begins 6.70 eV above that."]}, "run_times": {"this_property": ["Our DFT code, r²SCAN+rVV10 single point with density of states (11 atoms, 4×4×4 k-mesh, 567-point k-mesh for the density of states): 2.0 min on 16 vCPUs (Intel Xeon)."]}}